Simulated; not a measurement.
{"material": "amorphous Ta₆₁Al₃₉ oxide", "family": "amorphous high-κ oxides", "design": {"base": "Ta", "second": "Al", "second_percent": 39, "third": null, "third_percent": 0, "fourth": null, "fourth_percent": 0, "nitrogen": 0}, "nominal_atomic_percent": {"Al": 12.54, "O": 67.85, "Ta": 19.61}, "method": "One cell of this glass, which learned potentials quenched from the melt and DFT then relaxed. One cell's values scatter about the glass's. Springs kept the hot anions from pairing. So fast a quench leaves more disorder than a real glass has, and the composition may really crystallise or unmix. VASP then calculated the cells in r²SCAN+rVV10 at one k-point, without spin. A cell counts as relaxed if no force is over 0.15 eV/Å. A learned potential proposes how the ions follow a strain or a field, and directions in which it slides are pinned. That can leave one cell's modulus a fifth too high. The moduli are Voigt's averages, an upper bound. Neighbours are counted within 1.32 times the cation's usual distance to its three nearest anions, and their means are over the cations. The mean bond length averages each kind of bond's median. The formation energy is from the elements' crystals and molecules, whose runs had their own cutoff and k-meshes, with no correction. The electrons' responses are plain r²SCAN's. The spectrum is of independent electrons on a finer mesh, with the empty bands raised by HSE06's shift. Tauc's line is fitted where α is 30,000 to 200,000 per cm, and no gap is given where it ends well below the cells' lowest transitions. The index is at 633 nm, from ε∞ in a finite field, with that spectrum's dispersion.", "check_against_measurements": {"summary": "Against measurements on dense films and bulk glasses of oxides and oxynitrides, this method's mean error, and its root-mean-square error in a change, were: density 1% low and 5% (45 cases); Young's modulus 18% low and 21% (29 cases); index 1% high and 3% (34 cases); dielectric constant κ 3% low and 37% (76 cases); Tauc gap 13% low and 23% (31 cases, and 1 with no value). Over amorphous materials of all sorts, they were 1% high and 2% for 50 bond lengths, and 1% high and 13% for 53 coordination numbers. No formation energy or thermal conductivity was compared.", "properties": {"density": {"bar": "met", "least_change_taken_as_resolved": "12%"}, "Young's modulus": {"bar": "missed, with an error in a change of 21% (23% among films), against a bar of 11% and 64% for predicting no change", "least_change_taken_as_resolved": "26%"}, "refractive index": {"bar": "missed, with an error in a change of 4.1% among films, against a bar of 3.5% and 19% for predicting no change", "least_change_taken_as_resolved": "7%"}, "dielectric constant κ": {"bar": "missed, with an error in a change of 37% (45% among films), against a bar of 15% and 90% for predicting no change", "least_change_taken_as_resolved": "57%"}, "Tauc gap": {"bar": "missed, with an error in a change of 23%, against a bar of 9% and 39% for predicting no change", "least_change_taken_as_resolved": "26%"}, "mean bond length": {"bar": "missed, with an error in a change of 2.7% among films, against a bar of 2% and 22% for predicting no change", "least_change_taken_as_resolved": "4%"}, "mean coordination number": {"bar": "missed, with an error in a change of 13% (15% among films), against a bar of 10% and 69% for predicting no change", "least_change_taken_as_resolved": "17%"}}}, "atoms_in_the_cell": {"Al": 13, "O": 67, "Ta": 19}, "density_g_per_cm3": 6.128, "youngs_modulus_gpa": 90.474, "mean_coordination": 5.281, "mean_bond_length_angstrom": 1.91, "formation_energy_ev_per_atom": -3.081, "bulk_modulus_gpa": 70.013, "shear_modulus_gpa": 35.214, "failures": [], "structure_from_the_learned_potential": {"cubic_cell_side_angstrom": 11.086, "positions_angstrom": {"Al": [[9.18, 1.181, 7.906], [3.154, 7.185, 9.889], [2.017, 2.211, 9.723], [7.859, 8.374, 5.949], [5.309, 1.928, 8.631], [9.475, 6.298, 4.583], [3.301, 6.337, 6.527], [8.93, 6.229, 7.72], [2.492, 9.169, 4.641], [7.273, 9.399, 0.748], [2.408, 3.364, 6.16], [3.131, 2.069, 3.743], [2.32, 8.715, 7.667]], "O": [[4.297, 3.702, 0.15], [6.639, 8.707, 7.231], [5.853, 1.515, 6.956], [2.619, 0.924, 2.426], [5.137, 3.694, 8.368], [8.598, 6.701, 6.06], [2.188, 4.91, 6.99], [10.459, 5.364, 7.716], [9.55, 2.993, 3.868], [10.849, 5.279, 4.492], [2.392, 5.422, 10.379], [3.808, 2.646, 5.394], [7.901, 2.685, 1.044], [3.622, 9.44, 3.325], [6.792, 8.814, 10.186], [3.574, 8.813, 9.114], [8.311, 5.91, 3.326], [1.069, 4.684, 2.018], [3.75, 10.425, 0.432], [2.367, 10.529, 8.009], [2.367, 10.762, 5.389], [6.536, 4.876, 10.685], [9.169, 7.811, 8.421], [3.813, 5.832, 1.709], [10.993, 0.912, 5.339], [5.242, 10.972, 8.941], [11.059, 6.29, 10.093], [5.287, 1.397, 1.523], [0.321, 2.092, 2.458], [9.575, 10.862, 3.494], [5.968, 9.826, 1.88], [7.906, 10.936, 0.122], [8.753, 1.739, 6.37], [4.625, 0.912, 3.94], [1.024, 3.499, 9.087], [3.782, 5.624, 4.973], [1.594, 3.083, 4.557], [9.118, 9.535, 6.329], [8.344, 10.741, 8.498], [3.625, 1.622, 9.241], [1.914, 2.714, 0.358], [8.507, 8.921, 1.939], [0.862, 8.951, 3.989], [10.764, 9.277, 9.886], [5.997, 3.773, 4.638], [10.429, 1.314, 0.255], [3.565, 3.581, 2.829], [0.617, 9.056, 7.119], [4.627, 6.308, 7.675], [10.758, 7.76, 1.634], [0.455, 10.278, 1.586], [6.901, 8.444, 4.504], [1.699, 0.518, 10.331], [6.041, 4.333, 1.984], [1.813, 2.035, 7.142], [4.779, 6.566, 10.313], [6.827, 7.404, 1.094], [2.11, 7.976, 0.006], [8.937, 2.249, 9.207], [7.269, 1.213, 4.345], [10.707, 0.281, 7.935], [6.399, 2.015, 10.052], [9.442, 7.983, 4.032], [7.434, 5.518, 8.205], [5.737, 6.494, 3.081], [2.899, 8.068, 6.071], [2.067, 7.014, 8.374]], "Ta": [[7.526, 7.562, 3.002], [3.393, 10.707, 9.696], [9.217, 1.316, 4.596], [0.947, 5.291, 8.669], [6.72, 9.805, 8.686], [4.422, 10.74, 2.26], [8.653, 1.509, 10.905], [10.07, 9.391, 7.961], [5.961, 2.827, 0.644], [1.164, 0.381, 6.625], [5.745, 1.944, 5.159], [4.817, 4.895, 3.627], [0.227, 3.774, 3.456], [10.453, 9.247, 2.947], [1.024, 0.923, 1.192], [5.738, 5.342, 8.857], [2.668, 4.432, 0.894], [0.283, 7.899, 10.991], [5.637, 5.957, 0.924]]}}, "structure_relaxed_by_dft": {"cubic_cell_side_angstrom": 10.962, "positions_angstrom": {"Al": [[9.168, 1.538, 7.774], [3.225, 6.985, 9.566], [1.905, 2.145, 9.267], [7.738, 8.574, 5.878], [5.323, 1.841, 8.528], [9.398, 6.288, 4.706], [3.095, 6.273, 6.594], [8.691, 6.6, 7.826], [2.491, 9.086, 4.568], [7.136, 9.025, 0.674], [2.36, 3.325, 6.117], [3.018, 1.837, 3.763], [2.232, 8.706, 7.567]], "O": [[4.339, 3.675, 0.152], [6.532, 8.906, 7.139], [5.857, 1.38, 6.89], [2.517, 0.758, 2.366], [5.251, 3.613, 8.217], [8.53, 6.947, 6.123], [2.003, 4.834, 6.96], [10.123, 5.601, 7.763], [9.424, 2.942, 3.682], [10.739, 5.215, 4.474], [2.386, 5.258, 10.105], [3.723, 2.467, 5.398], [7.867, 2.289, 1.068], [3.608, 9.156, 3.248], [6.387, 8.472, 10.066], [3.471, 8.702, 8.966], [8.171, 5.826, 3.54], [1.087, 4.628, 1.939], [3.642, 10.229, 0.41], [2.546, 10.498, 7.754], [2.409, 10.804, 5.111], [6.554, 4.72, 10.643], [8.709, 8.265, 8.517], [3.753, 5.59, 1.84], [10.86, 0.91, 5.255], [5.321, 10.826, 8.942], [10.961, 6.358, 10.109], [5.171, 1.282, 1.44], [0.352, 2.097, 2.25], [9.584, 10.799, 3.279], [5.915, 9.574, 1.826], [7.71, 10.459, 10.733], [8.7, 1.97, 6.211], [4.577, 0.782, 3.855], [0.749, 3.484, 9.015], [3.721, 5.448, 5.113], [1.512, 2.965, 4.543], [9.026, 9.713, 6.237], [8.387, 0.021, 8.473], [3.645, 1.633, 9.124], [1.903, 2.602, 0.192], [8.458, 8.775, 1.869], [0.874, 8.895, 3.938], [0.005, 9.135, 9.517], [5.913, 3.648, 4.662], [10.224, 0.998, 0.161], [3.497, 3.374, 2.87], [0.627, 9.332, 6.872], [4.234, 6.232, 7.997], [10.736, 7.52, 1.685], [0.523, 9.921, 1.271], [6.796, 8.512, 4.426], [1.672, 0.477, 10.042], [6.017, 4.137, 2.085], [1.821, 2.049, 7.249], [4.728, 6.407, 10.394], [6.867, 7.168, 1.128], [2.277, 7.679, 0.017], [8.934, 2.483, 9.179], [7.183, 1.03, 4.275], [10.674, 0.568, 7.874], [6.437, 1.939, 9.93], [9.348, 7.928, 4.003], [7.212, 5.814, 8.197], [5.647, 6.361, 3.103], [2.839, 8.009, 5.999], [1.856, 7.008, 8.174]], "Ta": [[7.459, 7.474, 3.047], [3.447, 10.587, 9.534], [9.089, 1.289, 4.463], [0.764, 5.294, 8.636], [6.862, 9.663, 8.786], [4.369, 10.494, 2.208], [8.48, 1.29, 10.567], [9.973, 9.663, 7.91], [5.984, 2.71, 0.697], [1.223, 0.388, 6.456], [5.669, 1.819, 5.114], [4.667, 4.739, 3.665], [0.22, 3.73, 3.371], [10.376, 9.099, 2.828], [1.037, 0.856, 1.018], [5.658, 5.239, 8.93], [2.624, 4.303, 0.774], [0.489, 7.963, 0.021], [5.584, 5.779, 1.054]]}}, "run_times": ["melt and quench on the learned potential PET-MAD-S 1.6, 2 runs (100 atoms): 3,016 to 3,262 s each on 4 vCPUs (Intel Xeon).", "r²SCAN+rVV10 relaxation in VASP, 6 runs (99 to 100 atoms): 452 to 1,329 s each on 16 vCPUs (AMD EPYC, Intel Xeon).", "r²SCAN response to a field in VASP, 4 runs (99 to 100 atoms): 1,564 to 2,520 s each on 16 vCPUs (AMD EPYC).", "r²SCAN+rVV10 force constants in VASP, 4 runs (99 to 100 atoms): 683 to 881 s each on 16 vCPUs (AMD EPYC).", "r²SCAN+rVV10 elastic constants in VASP, 6 runs (99 to 100 atoms): 867 to 1,832 s each on 16 vCPUs (AMD EPYC, Intel Xeon).", "HSE06 levels in VASP, 4 runs (99 to 100 atoms): 171 to 241 s each on 16 vCPUs (AMD EPYC).", "r²SCAN optical spectrum in VASP, 4 runs (99 to 100 atoms): 556 to 1,063 s each on 16 vCPUs (AMD EPYC, Intel Xeon).", "melt and quench on the learned potential PET-MAD-S 1.6 (with VASP's single points, to correct its pressure), 4 runs (99 to 100 atoms): 3,087 to 6,760 s each on 4 vCPUs (AMD EPYC, Intel Xeon).", "r²SCAN response to a field in VASP (again, by damped steps, as the Born charges had missed their sum rule), 2 runs (99 to 100 atoms): 4,012 to 4,530 s each on 16 vCPUs (AMD EPYC)."]}